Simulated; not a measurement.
{"formula": "Ti5Si3", "space_group": "I4/mcm", "property": "orbital make-up of the electronic states", "method": {"name": "r²SCAN, with Löwdin's projections of the states", "program": "our DFT code", "known_error": "In our tests on 61 crystals, our DFT code and VASP agreed within 0.05 eV on a centre and 1 point on a share nine times in ten, but another choice of orbitals often changes a share by 10 to 60% of itself, and typically moves a centre by 0.1 eV, or by 0.3 for an early metal's d and 0.7 for a metal's p."}, "notes": ["Our DFT code projects the states on free atoms' orbitals, made orthogonal by Löwdin's method, and our own script averages over energy, so counts and shares are approximate.", "A shell's centre is the mean energy of the middle 80% of its filled states, over all its element's atoms, and its marks are the means around their 10% and 90% points. Its count includes its share of the bonds, so a formally empty shell has one too.", "Energies are from the Fermi level, and states are counted down to −17 eV. A shell may have gaps between its marks, so its centre is a mean and needn't be a level. Weight in a distant band can pull a mark far out, and the centre too.", "Densities of states are of both spins, and are converged to about 5%, except beside narrow peaks and in dips. Those at the Fermi level are averaged over about 0.1 eV, so beside a steep edge they take in its tail.", "The rest of the states lies in shells that aren't named, such as most elements' outer s, or in no orbital, as between the atoms. Most metals' empty p shells aren't projected on, so their neighbours' counts and shares take in part of that weight."], "caution": "The crystal's structure or ground state is in some doubt; see the notes after the results.", "values": {"filled_shells": {"Ti 3d": {"electrons_per_atom": 3.0, "centre_eV": -1.48, "lower_mark_eV": -4.5, "upper_mark_eV": -0.3}, "Si 3p": {"electrons_per_atom": 3.2, "centre_eV": -3.09, "lower_mark_eV": -5.6, "upper_mark_eV": -1.5}}, "states_at_the_fermi_level_per_eV_per_atom": 0.68, "mean_states_per_eV_per_atom_in_ranges_from_the_fermi_level": {"−1.5 to 0 eV": 0.85, "−0.3 to 0 eV": 0.71, "0 to 0.3 eV": 0.7, "0 to 1.5 eV": 0.58}, "shares_at_the_fermi_level_percent": {"Ti 3d": 86, "Si 3p": 6, "the rest": 8}, "states_at_the_fermi_level_per_eV_per_atom_of_its_element": {"Ti 3d": 0.94, "Si 3p": 0.11}}, "structure": {"cell": {"a": 6.545, "c": 11.481}, "sites": [["Ti", "4c", 0, 0, 0], ["Ti", "16l", 0.1666, 0.6666, 0.1505], ["Si", "4a", 0, 0, 0.25], ["Si", "8h", 0.3706, 0.8706, 0]], "relaxed_in": "r²SCAN", "starting_structure": "a calculated one from the Alexandria database"}, "ground_state": {"method": "r²SCAN", "program": "our DFT code", "energy_above_hull_meV_per_atom": 47, "magnetic_order": "antiferromagnetic"}, "notes_on_the_results": {"notes": ["Within 1.5 eV of the Fermi level the density of states, per eV and atom and averaged over about 0.1 eV, is highest (1.35) at −0.40 eV. It stays above half of that from −1.03 to −0.18 eV. Within 1.5 eV of the Fermi level it is lowest (0.29) at +0.80 eV.", "The remaining notes are on the crystal's structure and ground state.", "The crystal lies 47 meV per atom above another structure of this formula, a measured one (COD 1541130) in space group P6_3/mcm.", "DFT often gives a metal weak moments that the real one lacks, so this one's may not be real."]}, "run_times": {"this_property": ["Our DFT code, r²SCAN single point with density of states (32 atoms, 108 k-points, 600-point k-mesh for the density of states, spin-polarised): 77 s on 16 vCPUs (AMD EPYC)."]}}